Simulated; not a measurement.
{"formula": "Ac2AgPuO8", "space_group": "P-1", "property": "refractive index and optical absorption", "method": {"name": "r²SCAN by independent particles, moved to HSE06's gap, without excitons, local fields, phonons or spin–orbit coupling", "program": "dft", "known_error": "We have no test on magnets, and in our tests on 54 other crystals with direct gaps over 1.2 eV, it missed the refractive index measured below the gap by 3% on average."}, "notes": ["In a magnet one shift for all transitions is crude, and those within an ion's own shell, which colour many such crystals, are missing. With Pu, spin–orbit coupling could lower the edge by anything from almost nothing to about 1.2 eV, and no value from this spectrum is corrected for that. If p, d or f levels of Pu form a band edge, spin–orbit coupling mixes them, which can brighten a weak or forbidden transition, though not one that parity forbids, and can shrink the spread between polarisations. r²SCAN misplaces the f levels of Pu, so the transitions from or to them are unreliable.", "Spin–orbit coupling, which is left out, splits a partly filled f shell, and may change the gap and this spectrum markedly.", "The onsets share the error of HSE06's gap. We have no test on such magnets, and in our tests on four magnetic dioxides of actinides HSE06 missed the measured gap by 0.3 eV on average.", "Coordinates of k are in the reciprocal axes of the conventional cell.", "The remaining notes are on the crystal's structure and ground state.", "A partly filled 5f shell has several states in r²SCAN, and a calculation can end in one that is up to 0.1 eV per atom above the lowest, with another gap and another ranking of the magnetic orders.", "r²SCAN puts the filled 5f levels of plutonium too high and the empty ones too low, so the real gap may be much wider than r²SCAN's, as it was by 1.5 to 2 eV in our tests of three dioxides.", "r²SCAN can choose the wrong magnetic order, or give one to a crystal that really has none."], "caution": "The crystal's structure or ground state is in some doubt; see the notes after the results.", "structure": {"cell": {"a": 4.621, "b": 5.386, "c": 7.84, "alpha": 80.18, "beta": 85.26, "gamma": 81.03}, "sites": [["Ag", "1a", 0, 0, 0], ["Ac", "2i", 0.4562, 0.4289, 0.7664], ["Pu", "1b", 0, 0, 0.5], ["O", "2i", 0.0234, 0.1784, 0.7504], ["O", "2i", 0.1098, 0.2754, 0.3452], ["O", "2i", 0.3414, 0.7458, 0.9548], ["O", "2i", 0.3782, 0.7915, 0.4976]], "relaxed_in": "r²SCAN", "starting_structure": "a calculated one from the Alexandria database"}, "values": {"refractive_index_at_long_wavelengths": 2.29, "electronic_permittivity": 5.24, "refractive_index_at_589_nm": 2.47, "refractive_index_at_589_nm_by_polarisation": {"at 41° from a": 2.13, "at 26° from c": 2.58, "at 50° from b": 2.67}, "birefringence_at_long_wavelengths": 0.42, "birefringence_at_589_nm": 0.54, "abbe_number": null, "onset_of_direct_absorption_at_1_per_μm_eV": 2.52, "onset_above_band_gap_eV": 0.24, "onset_of_direct_absorption_at_10_per_μm_eV": 2.95, "direct_absorption_at_589_nm_per_μm": 0, "efficiency_of_an_ideal_solar_cell_0.5_μm_thick_by_direct_absorption_percent": 11.1}, "ground_state": {"method": "r²SCAN", "program": "dft", "energy_above_hull_meV_per_atom": 62, "magnetic_order": "ferromagnetic", "kind_of_order_is_decided_in_this_method": false}, "notes_on_the_results": {"notes": ["Every transition is moved up by 1.09 eV, which makes the least direct gap 2.32 eV, as in HSE06. The band gap in HSE06 is 2.29 eV, and without phonons nothing is absorbed between the two.", "The transition across r²SCAN's least direct gap, at the zone-boundary point k = (0.5, 0.5, 0.5), is forbidden or nearly so: its Kane energy 2|p|²/m is under 0.01 eV. No transition at that point up to 3.0 eV higher has a mean Kane energy of 1 eV.", "Some polarisation reaches 1 per μm at 2.49 eV, and at 2.68 eV all of them do, a spread of 0.18 eV. The first polarisation lies at 38° from a and the last at 37° from b, 85° apart.", "Up to 9 eV, the mean ε₂, smoothed by 0.1 eV, has peaks of 4.8 at 3.8 eV and 4.1 at 5.2 eV.", "The mean index rises by 0.2530 from 656 to 486 nm, for an Abbe number of 5.8, which doesn't count, since the crystal absorbs at or near those wavelengths.", "Sunlight (AM1.5G) offers 9.2 mA/cm² above the band gap of 2.29 eV, of which a film 500 nm thick on a mirror, with no reflection at its front, absorbs 6.1. With only the radiative loss of a perfect absorber with that gap, a film's efficiency would be 11.1%.", "The remaining notes are on the crystal's structure and ground state.", "The ground state's moments on plutonium are the spins alone, without the orbital moments that spin–orbit coupling brings. The real moments on plutonium, and their order, may be quite different, or they may vanish.", "The magnetic order is undecided, since the lowest states are too close to rank with confidence.", "The gap depends on the order: in r²SCAN and on the same k-points, another state, with opposed spins and no net moment, has a gap that is 0.07 eV wider."]}, "run_times": {"this_property": ["HSE06 single point with band energies, 2 runs (12 atoms, 50 k-points, bands at 7 k-points, spin-polarised): 4.1 to 5.3 min each on 32 vCPUs (AMD EPYC).", "PBEsol+U single point, 2 runs (12 atoms, 18 k-points, spin-polarised): 8 to 9 s each on 4 vCPUs (AMD EPYC).", "PBEsol+U search for the lowest filling of the orbitals (12 atoms, 18 k-points, spin-polarised, light settings): 12 s on 4 vCPUs (AMD EPYC).", "r²SCAN single point with independent-particle optics, 2 runs (12 atoms, 240 k-points, spin-polarised): 39 s (1 k-point for the optics, 53 empty bands) and 12 min (76 empty bands, k·p interpolation between the k-points) on 16 vCPUs (AMD EPYC).", "Together these used 8.3 vCPU-hours."]}}